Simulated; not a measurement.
{"formula": "Sr3CaCu2O6", "space_group": "Cm", "property": "lattice thermal conductivity", "of": {"temperature_K": 300}, "method": {"name": "the phonons' Boltzmann equation with three-phonon, four-phonon and isotope scattering but none by spins, and wave-like tunnelling between branches, on forces from r²SCAN", "program": "The DFT code, phono3py 4.13 and FourPhonon 1.3, with our own scripts for the force constants", "known_error": "In our test of r²SCAN near 300 K on 44 crystals that are bonded in three dimensions, it lay typically 13% above single crystals' measured values and 50% above polycrystals', and one in ten was off by a factor of 2. None of those was a metal or a magnet, or held hydrogen."}, "notes": ["Sr and Ca are ordered here on sites with like surroundings, over which a real sample may mix them at random. The conductivity is the ordered model's. Scattering by disorder is left out, so the disordered alloy's may be several times lower, above all where it mixes unlike masses.", "The conductivity is a mean over directions, for the perfect lattice as it is at 0 K, whether or not that survives to this temperature.", "The force constants were fitted to the forces in 70 randomly displaced supercells, with Born charges found by perturbation theory with PBEsol+U, on the crystal as relaxed in that, with a U of 7 eV on Cu.", "The strongest bonds set the cubic forces' share, which says little of a loosely held atom.", "The carriers' medians are weighted by the heat that each mode carries, and that of the free path needn't be the product of the other two. These medians follow whichever modes still carry the heat, so more scattering can raise them.", "Branches are counted from the lowest at each wavevector.", "The phonons' mesh has 910 wavevectors, and a listed mode's share of the heat is that of all its equivalent wavevectors together. The modes nearest Γ also stand for the longer waves that the mesh misses, so their shares, and those of the lowest frequencies, depend on the mesh.", "Tunnelling between branches is in the conductivity, and is left out of the shares of the heat and of the medians.", "An element's sites are numbered in the order in which the structure lists them.", "The heat capacity and the diffusivity too are the vibrations' alone.", "Wavevectors q are in the reciprocal axes of the conventional cell.", "The remaining notes are on the crystal's structure and ground state.", "r²SCAN can choose the wrong magnetic order, or give one to a crystal that really has none."], "caution": "The crystal's structure or ground state is in some doubt; see the notes after the results.", "structure": {"cell": {"a": 12.984, "b": 3.881, "c": 6.897, "beta": 105.38}, "sites": [["Sr", "2a", 0, 0, 0], ["Sr", "2a", 0.002, 0, 0.4969], ["Sr", "2a", 0.2964, 0, 0.6463], ["Ca", "2a", 0.2959, 0, 0.1459], ["Cu", "2a", 0.649, 0, 0.3141], ["Cu", "2a", 0.6499, 0, 0.8316], ["O", "2a", 0.1521, 0, 0.3156], ["O", "2a", 0.1526, 0, 0.8334], ["O", "2a", 0.4906, 0, 0.2435], ["O", "2a", 0.4941, 0, 0.7446], ["O", "2a", 0.8041, 0, 0.3887], ["O", "2a", 0.804, 0, 0.9119]], "relaxed_in": "r²SCAN", "starting_structure": "a calculated one from the Materials Project"}, "values": {"conductivity_W_per_m_K": 5.7, "conductivity_by_axis_W_per_m_K": {"a": 5.6, "b": 6.7, "c": 4.6}, "isotopically_pure_conductivity_W_per_m_K": 5.7, "conductivity_in_100_nm_grains_W_per_m_K": 4.0, "conductivity_by_axis_within_one_100_nm_grain_W_per_m_K": {"a": 3.5, "b": 5.0, "c": 3.4}, "frequency_below_which_heat_is_carried_in_100_nm_grains_cm-1": {"50%": 89, "90%": 226}, "percent_of_heat_by_the_lowest_three_branches_in_100_nm_grains": 67, "lattice_thermal_diffusivity_mm2_per_s": 2.2, "isochoric_heat_capacity_MJ_per_m3_K": 2.53, "heat_carriers": {"median_free_path_nm": 28, "median_speed_km_per_s": 3.3, "median_lifetime_ps": 8.0, "percent_of_heat_capacity_that_carries_half_the_heat": 0.87}, "frequency_below_which_heat_is_carried_cm-1": {"50%": 72, "90%": 181}, "percent_of_heat_by_frequency_cm-1": {"0 to 50": 31, "50 to 100": 40, "100 to 150": 16, "150 to 200": 5, "200 to 250": 2, "250 to 300": 1, "over 300": 5}, "percent_of_heat_by_branch": {"1": 18, "2": 36, "3": 23, "4": 3, "5": 3, "6": 2, "7 to 36": 16}, "modes_that_carry_the_most_heat": [{"branch": 2, "at": "q = (1/5, 0, 0)", "equivalent_wavevectors": 2, "frequency_cm-1": 22, "speed_km_per_s": 4.0, "lifetime_ps": 220, "percent_of_heat": 5.2}, {"branch": 2, "at": "q = (0, 1/13, 0)", "equivalent_wavevectors": 2, "frequency_cm-1": 26, "speed_km_per_s": 4.0, "lifetime_ps": 120, "percent_of_heat": 3.9}, {"branch": 3, "at": "q = (1/5, 1/13, 0)", "equivalent_wavevectors": 4, "frequency_cm-1": 57, "speed_km_per_s": 6.6, "lifetime_ps": 23, "percent_of_heat": 3.2}, {"branch": 3, "at": "q = (0, 0, 1/7)", "equivalent_wavevectors": 2, "frequency_cm-1": 40, "speed_km_per_s": 5.5, "lifetime_ps": 28, "percent_of_heat": 1.7}, {"branch": 3, "at": "q = (1/5, 0, 0)", "equivalent_wavevectors": 2, "frequency_cm-1": 35, "speed_km_per_s": 6.6, "lifetime_ps": 24, "percent_of_heat": 1.5}, {"branch": 2, "at": "q = (0, 1/13, 1/7)", "equivalent_wavevectors": 4, "frequency_cm-1": 36, "speed_km_per_s": 3.6, "lifetime_ps": 35, "percent_of_heat": 1.5}, {"branch": 3, "at": "q = (1/5, 0, −1/7)", "equivalent_wavevectors": 2, "frequency_cm-1": 42, "speed_km_per_s": 5.4, "lifetime_ps": 25, "percent_of_heat": 1.4}, {"branch": 3, "at": "q = (0, 1/13, 0)", "equivalent_wavevectors": 2, "frequency_cm-1": 43, "speed_km_per_s": 6.4, "lifetime_ps": 14, "percent_of_heat": 1.2}], "heat_capacity_weighted_anharmonic_linewidth_percent_of_frequency": 2.5, "cubic_forces_at_classical_thermal_displacements_percent_of_harmonic": 17, "four_phonon_percent_of_heat_carrying_phonons_scattering": 5, "tunnelling_percent_of_conductivity": 7}, "ground_state": {"method": "r²SCAN", "program": "dft", "energy_above_hull_meV_per_atom": 11, "magnetic_order": "antiferromagnetic"}, "notes_on_the_results": {"notes": ["The forces are those of the antiferromagnetic state that was calculated, at 0 K. Its spins then have less symmetry than the crystal, so the fit averages the force constants over their domains, and misses the harmonic forces by 0.9%. Heat that the spins carry is left out, and so is their scattering of phonons. That scattering would lower the lattice's part, above all where the spins are disordered. In our test at 300 K, MnF₂, MnO and MnTe, and NiO and Fe₂O₃ with a U, came out at 0.7 to 1.4 times their measured conductivities, but Cr₂O₃ at 3.4 times.", "The conductivity would be 5% higher without four-phonon scattering, and 1% lower in the relaxation-time approximation.", "Our own correction for the longest sound waves, which phono3py's mesh samples poorly, gives 11% of the conductivity.", "The grains' walls are taken to scatter every phonon. The conductivity in grains includes 0.39 W/(m K) of tunnelling, which was calculated again with the walls' scattering added to the modes' widths. The values by axis within one grain include tunnelling.", "Tunnelling isn't calculated again for the mean values without four-phonon scattering and with one isotope of each element, but is held at 0.38 W/(m K).", "By the fitted force constants, the lowest optical mode at Γ is 115 cm⁻¹, moving the atoms mostly along b, with 85% of its kinetic energy on Sr (65% on Sr3 and 20% on Sr2) and 12% on Ca; and the lowest mode of the waves that double the cell, at the zone-boundary point q = (1, 0, 0), is 68 cm⁻¹, moving the atoms mostly along c, with 51% of its kinetic energy on Sr (20% on Sr1 and 19% on Sr2), 30% on Cu (16% on Cu2 and 14% on Cu1) and 17% on O. A mode can be low because its atoms are heavy, so these shares needn't show which atom is held most loosely.", "A separate calculation of its harmonic spectrum, by frozen waves, found no imaginary mode at its own wavevectors.", "The remaining notes are on the crystal's structure and ground state.", "Without a U, the gap in r²SCAN of a compound with moments on an open d shell can be several times too narrow."]}, "run_times": {"this_property": ["Drawing of randomly displaced supercells: 3 s on 4 vCPUs (AMD EPYC).", "r²SCAN single point, 74 runs (spin-polarised): from 22 s (72 atoms, 6 k-points) to 2.1 min (120 atoms, 12 k-points) on 16 vCPUs, summing to 67 min.", "PBEsol+U single point, 3 runs (24 atoms, spin-polarised): from 14 s (36 k-points) to 50 s (120 k-points) on 16 vCPUs (AMD EPYC), summing to 80 s.", "PBEsol+U single point, 2 runs (24 atoms, 18 k-points, spin-polarised, light settings): 12 to 17 s each on 4 vCPUs (AMD EPYC).", "PBEsol+U search for the lowest filling of the orbitals, 2 runs (24 atoms, 12 k-points, spin-polarised, light settings): 17 to 23 s each on 4 vCPUs (AMD EPYC).", "PBEsol+U relaxation (24 atoms, 36 k-points, spin-polarised, 5 steps): 28 s on 16 vCPUs (AMD EPYC).", "PBEsol+U single point with band energies, 3 runs (24 atoms, 120 k-points, spin-polarised): from 43 s (bands at 30 k-points) to 90 s (bands at 141 k-points) on 16 vCPUs (AMD EPYC), summing to 3.4 min.", "PBEsol+U DFPT permittivity and Born charges with their ground state (24 atoms, 80 k-points, further k-points of its own for the field's response, spin-polarised): 3.0 min on 16 vCPUs (AMD EPYC).", "phono3py and FourPhonon, phonon Boltzmann transport with three-phonon scattering and randomly sampled four-phonon processes, after a fit of force constants to given forces (12 atoms, 910 three-phonon q-points): 7.9 min on 16 vCPUs (AMD EPYC).", "Together these used 22 vCPU-hours."]}}